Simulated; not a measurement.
{"formula": "AgPdAs2O7", "space_group": "C2", "property": "altermagnetism and spin splitting", "method": {"name": "r²SCAN", "program": "dft", "known_error": "Its classing of a given order agreed with a second analysis for all 137 antiferromagnets in our tests, so it is as sure as the calculated order and structure."}, "notes": ["These values belong to the calculated collinear order, which may well not be the real one, and another order would have others.", "In the calculated order, spins are opposed in all of the Pd–Pd pairs at 4.74 Å and in none at 5.59 Å. The real crystal's pattern can be another.", "The remaining notes are on the crystal's structure and ground state.", "r²SCAN can choose the wrong magnetic order, or give one to a crystal that really has none."], "caution": "The crystal's structure or ground state is in some doubt; see the notes after the results.", "values": {"is_altermagnet": false, "largest_spin_moment_within_a_sphere_μB": 0.62}, "structure": {"cell": {"a": 6.909, "b": 8.795, "c": 4.739, "beta": 98.82}, "sites": [["Ag", "2a", 0, 0, 0], ["Pd", "2a", 0, 0.6092, 0], ["As", "4c", 0.222, 0.272, 0.417], ["O", "2b", 0, 0.1992, 0.5], ["O", "4c", 0.1263, 0.7872, 0.2697], ["O", "4c", 0.1935, 0.4344, 0.2375], ["O", "4c", 0.2256, 0.6163, 0.7777]], "relaxed_in": "r²SCAN", "starting_structure": "a calculated one from the Open Quantum Materials Database"}, "ground_state": {"method": "r²SCAN", "program": "dft", "energy_above_hull_meV_per_atom": 60, "magnetic_order": "antiferromagnetic"}, "notes_on_the_results": {"notes": ["It isn't an altermagnet, since a translation takes one spin's atoms to the other's, which makes the two spins' bands the same at every k-point. None of the orders that were searched is one.", "The remaining notes are on the crystal's structure and ground state.", "Without a U, the gap in r²SCAN of a compound with moments on an open d shell can be several times too narrow."]}}